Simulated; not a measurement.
{"formula": "Co3Ga2", "space_group": "P4/mmm", "property": "magnetic moments under pressure", "method": {"name": "r²SCAN, from cells of slightly less and more volume with the shape and atoms relaxed, at 0 K", "program": "dft", "known_error": "In our tests of r²SCAN on three strongly magnetic metals, the net moment's fall with pressure was within 12% of the measured one in two of them, but three times too small in YFe₂, and in 29 crystals whose d ln m/d ln V was 1 or more, another meta-GGA found no magnetic order in half, and typically differed by a factor of two in the rest."}, "notes": ["The remaining notes are on the crystal's structure and ground state.", "r²SCAN puts the magnetic metals Cr, Fe and Co too low in energy beside many of their compounds, so one that has been made can seem unstable, most of all where that element is among its competing phases.", "r²SCAN can give a metal moments that are too large, or that the real one lacks, and can choose the wrong order."], "caution": "The crystal's structure or ground state is in some doubt; see the notes after the results.", "structure": {"cell": {"a": 2.864, "c": 14.14}, "sites": [["Co", "1a", 0, 0, 0], ["Co", "1d", 0.5, 0.5, 0.5], ["Co", "2g", 0, 0, 0.1998], ["Co", "2g", 0, 0, 0.4051], ["Ga", "2h", 0.5, 0.5, 0.0998], ["Ga", "2h", 0.5, 0.5, 0.3003]], "relaxed_in": "r²SCAN", "starting_structure": "a calculated one from the Alexandria database"}, "values": {"log_moment_slope_with_log_volume": 1.43, "hydrostatic_bulk_modulus_GPa": 180}, "ground_state": {"method": "r²SCAN", "program": "dft", "energy_above_hull_meV_per_atom": 19, "magnetic_order": "ferrimagnetic", "kind_of_order_is_decided_in_this_method": false}, "notes_on_the_results": {"notes": ["With 2% less and more volume (steps of 0.02 in ln V), and the shape and atoms relaxed, in the same magnetic order, the pressure changes by +3.78 and −3.42 GPa, which is a bulk modulus of 180 GPa. Each 1% of volume changes a by 0.40% and c by 0.21%.", "The integral of the spin density's size, which is 0.83 μB per atom, changes by −2.85% when squeezed and by +2.86% when stretched, so d ln m/d ln V is 1.43. The net moment changes by −0.007 and −0.002 μB per formula unit.", "The remaining notes are on the crystal's structure and ground state.", "The magnetic order is undecided, since the lowest states are too close to rank with confidence."]}, "run_times": {"this_property": ["r²SCAN relaxation in a fixed cell, 7 runs (10 atoms, 864 k-points, spin-polarised): from 15 s (1 step) to 33 s (3 steps) on 16 vCPUs (AMD EPYC), summing to 2.8 min."]}}